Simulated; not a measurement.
{"formula": "TlCaBiCl6", "space_group": "P-31c", "property": "effective masses", "method": {"name": "r²SCAN+rVV10 without spin–orbit coupling or phonons, as the bare bands' conductivity masses, averaged over each edge's carriers at 300 K", "program": "The DFT code and BoltzTraP2 26.3.1", "known_error": "Without spin–orbit coupling, masses in compounds of Tl, Pb, Bi, Po or At can be far off, and in our tests on two lead chalcogenides were about four times the measured ones or more."}, "notes": ["A carrier's mass is the harmonic mean over directions.", "The distance to the next band is the least at one k-point, among the states within 0.1 eV of the edge.", "Spin–orbit coupling on its heavy atoms can change the masses markedly.", "Coordinates of k are in the reciprocal axes of the conventional cell.", "The remaining notes are on the crystal's structure and ground state.", "Without spin–orbit coupling, the gap in r²SCAN+rVV10 of a compound of Pb, Bi or Po can be far wider than the real one, as it is in PbTe and Bi₂Te₃.", "With spin–orbit coupling a gap in r²SCAN+rVV10 is usually too narrow, so it needn't be nearer the real one than the gap without."], "caution": "Some of these results are doubtful; see the notes after them.", "values": {"electron_mass_mₑ": 1.6, "electron_masses_by_direction_mₑ": {"in the ab plane": 1.6, "along c": 1.4}, "electron_density_of_states_mass_mₑ": 4.6, "effective_density_of_conduction_states_at_300_K_per_cm3": 2.5e+20, "conduction_bottom_at": "near k = (0.54, −0.26, 0.18)", "distance_to_the_next_conduction_band_eV": 0.0, "hole_mass_mₑ": 1.2, "hole_masses_by_direction_mₑ": {"in the ab plane": 1.1, "along c": 1.2}, "hole_density_of_states_mass_mₑ": 1.1, "effective_density_of_valence_states_at_300_K_per_cm3": 2.9e+19, "valence_top_at": "Γ", "distance_to_the_next_valence_band_eV": 0.16}, "structure": {"cell": {"a": 7.118, "c": 13.081}, "sites": [["Tl", "2b", 0, 0, 0], ["Ca", "2c", "1/3", "2/3", 0.25], ["Bi", "2d", "2/3", "1/3", 0.25], ["Cl", "12i", 0.0012, 0.3726, 0.6321]], "relaxed_in": "r²SCAN+rVV10", "starting_structure": "a calculated one from the Alexandria database"}, "ground_state": {"method": "r²SCAN+rVV10", "program": "dft", "energy_above_hull_meV_per_atom": 33, "magnetic_order": "none"}, "notes_on_the_results": {"notes": ["With spin–orbit coupling the conduction bottom is at Γ, so the electrons' masses may differ from these."]}, "run_times": {"this_property": ["r²SCAN+rVV10 single point with band energies, 5 runs (18 atoms, 32 k-points): from 15 s (bands at 24 k-points) to 60 s (bands at 320 k-points) on 16 vCPUs (Intel Xeon), summing to 3.1 min.", "r²SCAN+rVV10 single point with band energies, 2 runs (18 atoms, 32 k-points): 14 s (bands at 1 k-point) and 15 s (bands at 3 k-points) on 4 vCPUs (Intel Xeon).", "BoltzTraP2, band interpolation and Boltzmann transport (18 atoms, 8 bands, 251 irreducible k-points): 13 s on 4 vCPUs (Intel Xeon).", "Together these used 52 vCPU-minutes."]}}